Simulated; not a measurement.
{"formula": "BaMn2(P2O7)2", "space_group": "P-1", "property": "core-level shift in X-ray photoemission", "of": {"line": "Mn 2p", "reference": "ferromagnetic MnP, in space group 62"}, "method": {"name": "r²SCAN without a U or spin–orbit coupling, with a core electron lifted to the lowest empty level on one atom in a supercell of 84 atoms, and the valence electrons relaxed (ΔSCF). Our own script subtracts the reference crystal's result", "program": "VASP 6.6.1, with our DFT code and pydefect 0.10.1 for a charged supercell's images", "known_error": "Our only tests on magnets were ten lines of Fe, Co, Ni, NiO, Co₃Sn₂S₂, CuBi₂O₄ and VN (to which r²SCAN gives moments), of which divalent Cu's lay 1.9 eV below the measured one with the electron lifted as here, and the others from 0.7 below to 0.4 above, while in ionic oxides without moments most lines were about 1 eV too high."}, "notes": ["Counted from the valence band's top, as the known error's measurements of such crystals are too, a shift tells as much of that top as of the atom's charge. Counted from the Fermi level, as most spectra are, the line would lie higher by up to that top's real distance from the conduction band. The top is r²SCAN's, whose error differs between kinds of state, so a small shift between two crystals with unlike tops may be the functional's.", "A positive shift is a higher binding energy than the reference's. The initial-state part is from the level's depth in the ground state, and the screening part is positive where the hole is screened less well than in the reference. Satellites, vibrations and surfaces are left out.", "The reference was calculated at its measured structure.", "The remaining notes are on the crystal's structure and ground state.", "In our tests on oxides, the gap in r²SCAN with a U missed measured ones by 0.5 eV on average, and was about as often too wide as too narrow.", "r²SCAN+U can choose the wrong magnetic order, or give one to a crystal that really has none."], "values": {"binding_energy_from_the_valence_band_top_eV": 639.48, "binding_energy_shift_eV": 0.78, "initial_state_part_eV": -0.2, "screening_part_eV": 0.98, "counted_from": "the valence band's top", "reference_counted_from": "the Fermi level"}, "structure": {"cell": {"a": 6.038, "b": 6.101, "c": 8.196, "alpha": 96.87, "beta": 100.2, "gamma": 105.08}, "sites": [["Ba", "1a", 0, 0, 0], ["Mn", "2i", 0.3798, 0.6918, 0.2324], ["P", "2i", 0.1764, 0.4697, 0.8028], ["P", "2i", 0.4797, 0.2448, 0.3356], ["O", "2i", 0.0726, 0.6872, 0.269], ["O", "2i", 0.2028, 0.647, 0.9546], ["O", "2i", 0.2558, 0.6036, 0.6566], ["O", "2i", 0.3164, 0.3664, 0.2372], ["O", "2i", 0.3288, 0.3059, 0.836], ["O", "2i", 0.4339, 0.0157, 0.2172], ["O", "2i", 0.4532, 0.2299, 0.5105]], "relaxed_in": "r²SCAN+U (U = 1.7 eV on Mn)", "starting_structure": "a guess, made by putting other elements into another crystal's structure, and relaxing or resizing it with learned potentials"}, "ground_state": {"method": "r²SCAN+U", "program": "our DFT code", "energy_above_hull_meV_per_atom": 0, "magnetic_order": "antiferromagnetic"}, "notes_on_the_results": {"notes": ["The spins were started in the crystal's antiferromagnetic order, but without its U. The calculated moment on Mn, if it is real, would split the line into a multiplet. That is left out, since the level is averaged over both spins, so a spectrum's tallest peak may lie elsewhere. The hole changes its atom's valence moment from 3.3 to 3.9 μB. A real line then has satellites, and this is the energy of its best screened part.", "In r²SCAN, whose gaps are usually too narrow, the hole pulls an empty level down to the valence band, and electrons fall into it. That makes the energy less sure than usual. With the core electron taken out, the supercell's charge then spreads through that band, and a point charge's correction for its periodic images doesn't apply. So the energy is a neutral supercell's, in which the core electron stays, and which has no such correction. That stands for photoemission with the lowered level filled, since taking an electron from the valence band's top, far from the hole, costs nothing on this scale. If a real hole pulls such a level down too, its line has satellites, and this is the energy of its best screened part.", "In the reference, the hole changes its atom's moment from 1.9 to 0.3 μB, which is part of the screening there.", "The level's depth is from the crystal's own cell, and the screening part from two runs of the supercell with the same settings, with the hole and without. There the hole's atom is a species of its own, and the others may have softer PAW files. The neutral supercell was run beside a charged one, and is taken since its energy is lower than that one's with the correction. Its valence band's top is placed by a further run of the crystal's own cell, with the other atoms' PAW files. The neutral supercell was run a second time, with direct minimisation tried first, since its first run had ended in a higher electronic state."]}, "run_times": {"this_property": ["Our DFT code, PBEsol+U DFPT permittivity and Born charges with their ground state (21 atoms, 120 k-points, further k-points of its own for the field's response, spin-polarised): 75 s on 16 vCPUs (AMD EPYC).", "pydefect, image-charge correction: 1 s on 4 vCPUs (AMD EPYC).", "Its runs, timed or not, include those on its reference."]}}